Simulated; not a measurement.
{"formula": "Ag3Cr(PO4)2", "space_group": "C2/m", "property": "phonon spectrum", "method": {"name": "harmonic phonons by finite displacements in r²SCAN+U", "program": "Our DFT code for the forces and phonopy 4.13 for the interpolation, with our own scripts for the force constants and sums", "known_error": "In our tests of r²SCAN, 11 of 136 crystals with a measured structure had an imaginary mode, and in 7 crystals whose lowest mode was at 20i to 73i cm⁻¹, VASP's lay within 9 cm⁻¹ of it."}, "notes": ["The force constants are from frozen waves at 8 distinct wavevectors, on a superlattice that is at least 10 Å across.", "Its magnetic state has less symmetry than its space group, as has any distortion that comes with it, which can split modes, and where it makes two kinds of one named point, the softer is listed.", "The LO–TO splitting is from Born charges and ε∞ found by perturbation theory in our DFT code with PBEsol+U, on the crystal as relaxed in PBEsol+U, with a U of 2.8 eV on Cr, so the longitudinal modes and the highest frequency are less sure than the rest.", "The optical frequencies at Γ are without the shift of the longitudinal modes.", "The zone's boundary is listed only where a wave doubles the cell.", "The dispersion's lines are in the reciprocal axes of the conventional cell, and run from Γ up to the wave that doubles the primitive cell. A point with * is interpolated, which is least sure for the lowest branches, and can make a real mode imaginary. At ζ = 0 the longitudinal modes have their shift for that direction. A mode with * that lies below the lowest calculated one may be the interpolation's own error. The moments make some equivalent directions unlike. Each line is only one of those, and its indices don't say which.", "A negative frequency is an imaginary one.", "Wavevectors q are in the reciprocal axes of the conventional cell.", "The remaining notes are on the crystal's structure and ground state.", "In our tests on oxides, the gap in r²SCAN with a U missed measured ones by 0.5 eV on average, and was about as often too wide as too narrow.", "r²SCAN+U can choose the wrong magnetic order, or give one to a crystal that really has none."], "caution": "Some of these results are doubtful; see the notes after them.", "structure": {"cell": {"a": 8.503, "b": 5.314, "c": 7.382, "beta": 95.52}, "sites": [["Ag", "2a", 0, 0, 0], ["Ag", "4i", 0.3463, 0, 0.8354], ["Cr", "2c", 0, 0, 0.5], ["P", "4i", 0.3355, 0, 0.3034], ["O", "4i", 0.2239, 0, 0.4514], ["O", "4i", 0.2454, 0, 0.1117], ["O", "8j", 0.0549, 0.265, 0.6864]], "relaxed_in": "r²SCAN+U (U = 1 eV on Cr)", "starting_structure": "a guess, made by putting other elements into another crystal's structure, and relaxing or resizing it with learned potentials"}, "values": {"has_imaginary_modes": true, "most_imaginary_frequency_cm-1": -84, "most_imaginary_at": "q = (1, 0, 0)", "highest_frequency_cm-1": 1161, "optical_frequencies_at_gamma_cm-1": [-65, 32, 34, 48, 64, 69, 76, 100, 114, 141, 176, 198, 200, 224, 243, 262, 279, 317, 341, 354, 402, 433, 438, 449, 461, 516, 527, 529, 538, 616, 625, 937, 951, 955, 974, 982, 1008, 1080, 1118], "highest_longitudinal_frequency_at_gamma_cm-1": 1158, "frequencies_at_zone_boundary_cm-1": {"q = (1, 0, 0)": [-84, 21, 36, 40, 46, 57, 64, 83, 103, 104, 106, 163, 176, 193, 207, 213, 231, 256, 264, 277, 303, 312, 312, 390, 411, 436, 462, 468, 503, 534, 538, 555, 616, 647, 940, 958, 967, 968, 1006, 1008, 1090, 1159], "q = (0, 0, 1/2)": [-84, 28, 31, 41, 44, 64, 68, 69, 80, 83, 124, 126, 136, 140, 177, 210, 237, 249, 251, 279, 321, 348, 359, 418, 433, 443, 449, 454, 516, 528, 528, 541, 620, 646, 937, 954, 958, 973, 1000, 1021, 1121, 1125], "q = (1, 0, 1/2)": [-58, 25, 35, 35, 47, 53, 67, 75, 99, 103, 120, 136, 152, 196, 201, 211, 233, 257, 277, 280, 302, 309, 328, 377, 411, 446, 450, 467, 503, 534, 539, 554, 611, 652, 940, 958, 964, 971, 989, 1026, 1090, 1157], "q = (1/2, 1/2, 1/2)": [-37, 20, 40, 45, 53, 65, 71, 87, 99, 107, 146, 160, 172, 179, 225, 231, 250, 265, 266, 273, 292, 299, 315, 374, 439, 440, 460, 466, 516, 523, 533, 559, 618, 625, 944, 957, 958, 988, 1006, 1011, 1080, 1146], "q = (1/2, 1/2, 0)": [-20, 38, 39, 48, 57, 65, 71, 82, 99, 108, 136, 170, 180, 195, 210, 210, 247, 249, 269, 287, 299, 306, 318, 376, 425, 449, 462, 463, 519, 523, 530, 563, 611, 630, 949, 953, 958, 982, 998, 1030, 1080, 1143]}, "dispersion_cm-1": {"(ζ, 0, 0)": {"ζ = 0": [-65, 0, 0, 0, 32, 34, 56, 64, 69, 76, 100, 114, 143, 177, 198, 200, 224, 243, 262, 282, 317, 354, 363, 418, 433, 438, 449, 462, 516, 529, 538, 553, 616, 625, 937, 955, 964, 974, 996, 1008, 1118, 1134], "ζ = 1/2*": [-83, 26, 28, 40, 48, 55, 68, 70, 81, 101, 118, 130, 142, 184, 203, 205, 227, 247, 262, 275, 316, 321, 361, 391, 421, 440, 460, 464, 504, 530, 536, 557, 619, 638, 939, 956, 963, 974, 1000, 1009, 1095, 1155], "ζ = 2/3*": [-85, 25, 30, 39, 53, 54, 66, 83, 91, 97, 115, 138, 164, 196, 200, 210, 229, 241, 268, 281, 301, 314, 345, 390, 416, 438, 464, 464, 502, 532, 536, 557, 618, 643, 939, 957, 964, 972, 1003, 1009, 1092, 1158], "ζ = 1": [-84, 21, 36, 40, 46, 57, 64, 83, 103, 104, 106, 163, 176, 193, 207, 213, 231, 256, 264, 277, 303, 312, 312, 390, 411, 436, 462, 468, 503, 534, 538, 555, 616, 647, 940, 958, 967, 968, 1006, 1008, 1090, 1159]}, "(0, ζ, 0)": {"ζ = 0": [-65, 0, 0, 0, 34, 46, 48, 64, 69, 84, 100, 123, 141, 176, 198, 200, 225, 243, 262, 279, 341, 354, 363, 403, 438, 445, 449, 462, 516, 528, 532, 538, 616, 625, 951, 955, 974, 982, 1008, 1017, 1081, 1118], "ζ = 1/2*": [20, 31, 37, 46, 52, 70, 70, 77, 95, 116, 138, 182, 186, 193, 206, 232, 239, 242, 261, 272, 296, 313, 334, 366, 433, 446, 460, 461, 518, 525, 532, 556, 614, 629, 947, 953, 962, 988, 994, 1034, 1087, 1130], "ζ = 1": [-84, 21, 36, 40, 46, 57, 64, 83, 103, 104, 106, 163, 176, 193, 207, 213, 231, 256, 264, 277, 303, 312, 312, 390, 411, 436, 462, 468, 503, 534, 538, 555, 616, 647, 940, 958, 967, 968, 1006, 1008, 1090, 1159]}, "(0, 0, ζ)": {"ζ = 0": [-65, 0, 0, 0, 32, 34, 51, 64, 75, 80, 100, 118, 141, 191, 198, 200, 225, 243, 262, 280, 317, 347, 354, 421, 433, 438, 449, 461, 516, 529, 531, 538, 616, 648, 937, 955, 958, 974, 1007, 1008, 1118, 1122], "ζ = 1/4*": [-77, 20, 26, 35, 42, 49, 58, 66, 78, 83, 102, 125, 135, 169, 189, 207, 231, 245, 257, 280, 319, 347, 357, 420, 433, 440, 449, 458, 515, 528, 530, 539, 618, 647, 937, 954, 958, 973, 1002, 1017, 1120, 1123], "ζ = 1/2": [-84, 28, 31, 41, 44, 64, 68, 69, 80, 83, 124, 126, 136, 140, 177, 210, 237, 249, 251, 279, 321, 348, 359, 418, 433, 443, 449, 454, 516, 528, 528, 541, 620, 646, 937, 954, 958, 973, 1000, 1021, 1121, 1125]}}, "density_of_states": {"bin_width_cm-1": 100, "percent_of_modes": [20, 12, 15, 8, 10, 10, 5, 0, 0, 11, 5, 3], "percent_imaginary": 1.9}, "mean_frequency_cm-1": null, "zero_point_energy_meV_per_atom": null, "vibrational_entropy_J_per_K_mol_atoms": null, "isochoric_heat_capacity_J_per_K_mol_atoms": null}, "ground_state": {"method": "r²SCAN+U", "program": "our DFT code", "energy_above_hull_meV_per_atom": 3, "magnetic_order": "antiferromagnetic"}, "notes_on_the_results": {"notes": ["There are imaginary modes at 8 of the 8 wavevectors that were calculated. The lowest calculated mode is 84i cm⁻¹ at the zone-boundary point q = (1, 0, 0). It has 98% of its kinetic energy on O. O moves furthest. So the crystal would distort at 0 K, unless zero-point motion prevents it. Heat can make such a structure stable, which harmonic phonons can't show.", "The sums over the modes don't count as values, since they need every mode to be real. With every imaginary mode, which is 1.9% of all, taken as a real one of the same size, the sums over the zone give a mean frequency of 411 cm⁻¹, a zero-point energy of 76.5 meV per atom, and at 298 K an entropy of 24.0 and a heat capacity of 17.8 J/(K·mol of atoms). The lowest gap in the spectrum runs from 471 to 502 cm⁻¹.", "The forces are those of its calculated antiferromagnetic order at 0 K."]}, "run_times": {"this_property": ["Our DFT code, r²SCAN+U single point, 207 runs (spin-polarised): from 38 s (28 atoms, 72 k-points) to 4.4 min (56 atoms, 36 k-points) on 16 vCPUs, summing to 6.5 h.", "Our DFT code, PBEsol+U single point, 2 runs (28 atoms, spin-polarised): 23 s (36 k-points) and 69 s (144 k-points) on 16 vCPUs (Intel Xeon).", "Our DFT code, PBEsol+U relaxation, 2 runs (28 atoms, 36 k-points, spin-polarised): 13 s (3 steps) and 68 s (10 steps) on 16 vCPUs (Intel Xeon).", "Our DFT code, PBEsol+U single point with band energies, 2 runs (28 atoms, 144 k-points, spin-polarised): 61 s (bands at 150 k-points) and 91 s (bands at 60 k-points) on 16 vCPUs (Intel Xeon).", "Our DFT code, PBEsol+U DFPT permittivity and Born charges with their ground state (28 atoms, 54 k-points, further k-points of its own for the field's response, spin-polarised): 2.6 min on 16 vCPUs (Intel Xeon).", "phonopy, phonon spectrum and thermal properties from given force constants (14 atoms): 7 s on 4 vCPUs (AMD EPYC).", "phonopy, phonon density of states from given force constants (14 atoms): 4 s on 4 vCPUs (AMD EPYC).", "phonopy, phonon dispersion from given force constants (14 atoms): 2 s on 4 vCPUs (AMD EPYC).", "Together these used 106 vCPU-hours."]}}